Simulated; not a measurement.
{"formula": "Ca2AuO2Cl", "space_group": "R-3m", "property": "Mössbauer parameters", "of": {"nucleus": "197Au"}, "method": {"name": "r²SCAN", "program": "dft", "known_error": "Those of linear gold(I) were 11 to 38% too small, and those of square-planar gold(III) up to 1.9 mm/s off, most of all where the measured one is near zero."}, "notes": ["Spin–orbit coupling is left out, which can move the gradients at and beside Au. In our tests it moved some heavy elements' by next to nothing, and Bi's in Bi₂Se₃ by over half.", "The line was fitted to shifts from −1.47 to +2.45 mm/s, so one outside that range may be further off.", "The remaining notes are on the crystal's structure and ground state.", "In our tests on compounds of Rh, Ir, Pd, Pt or Au with oxygen or a halogen, the gap in r²SCAN was typically 30 to 50% narrower than HSE06's, which may itself be too wide.", "With spin–orbit coupling a gap in r²SCAN is usually too narrow, so it needn't be nearer the real one than the gap without."], "values": {"sites": {"Au": {"isomer_shift_mm_per_s": null, "quadrupole_splitting_mm_per_s": -4.78, "Vzz_1e21_V_per_m2": -45.1, "asymmetry": 0, "Vzz_axis": "along c (towards a neighbouring O)"}}}, "structure": {"cell": {"a": 3.757, "c": 27.787}, "sites": [["Ca", "6c", 0, 0, 0.2404], ["Au", "3a", 0, 0, 0], ["O", "6c", 0, 0, 0.0725], ["Cl", "3b", 0, 0, 0.5]], "relaxed_in": "r²SCAN", "starting_structure": "a calculated one, made by putting other elements into a structure from the Materials Project or the Crystallography Open Database and relaxing it with the learned potential PET-OMat"}, "ground_state": {"method": "r²SCAN", "program": "dft", "energy_above_hull_meV_per_atom": 0, "magnetic_order": "none"}, "notes_on_the_results": {"notes": ["The parameters are for atoms at rest. Velocities are for the γ ray of 77.3 keV. The splitting has the sign of eQVzz, for the ground level's tabulated quadrupole moment Q of +547 mb (Stone, IAEA, INDC(NDS)-0833, 2021).", "At Au the isomer shift comes out as +2.64 mm/s.", "By Löwdin's projections in the DFT code, Au's d orbitals hold 9.51 electrons, and dxy + dx²−y² − (dxz + dyz)/2 − dz² is +0.41, with z along the axis of Vzz. These counts move charge from anions to cations, so they compare only between sites with like neighbours, and to about 0.03 electron. A positive imbalance makes Vzz more positive, but uneven p orbitals, which aren't counted, often outweigh it.", "The isomer shift is against a source in Pt, from the density at the nucleus by a straight line that is fitted to the measured shifts of 12 sites. It misses those by nearly a fifth of their range, so the shift isn't given as a value."]}, "run_times": {"this_property": ["r²SCAN single point with electric field gradients (6 atoms, 432 k-points): 10 s on 4 vCPUs (Intel Xeon).", "r²SCAN single point (6 atoms, 432 k-points): 12 s on 4 vCPUs (Intel Xeon).", "Together these used 88 vCPU-seconds."]}}